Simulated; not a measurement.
{"step": "Sc(acac)* + H* → Sc* + Hacac*", "abbreviations": {"Hacac": "acetylacetone (enol), C5H8O2", "acac": "acetylacetonate, C5H7O2"}, "face": "ScSi(010)", "about": "Part of a network of reactions for the thermal atomic layer deposition of ScSi on itself. The slab was cut from the crystal at rev-vdW-DF2's lattice (a = 3.975, b = 9.870, c = 3.658 Å), and is 7.6 Å thick, with its lowest 50% of atoms held and Sc and Si outermost. In rev-vdW-DF2 it had the lowest surface energy of 26 endings of 9 low-index faces that aren't polar, each in its smallest cell, at chemical potentials midway between those of the film's equilibria with its two neighbouring solids. In rev-vdW-DF2's tests of this slab with Cl, CO and an adatom, a finer k-mesh than the energies' moved an energy of adsorption by up to 0.01 eV (0.6%), a wider cell (where the site was the same) by 0.007 eV (0.3%), and more held layers by 0.02 eV (1.1%), where the percentages are of those energies' mean size. Its low work function can bring the program's warning of density in the vacuum, but 7.5 Å more vacuum moved the energies of HN(CH₃)₂, CH₃ and Br by at most 0.001 eV (0.1% of their binding).", "method": "Plane-wave PAW DFT in our DFT code. rev-vdW-DF2 made the structures and vibrations, from starts that learned potentials proposed, and r²SCAN+rVV10, optB88-vdW and RPBE are single points on those structures. optB88-vdW is close kin to rev-vdW-DF2, so their agreement shows little, and RPBE has no dispersion, so it binds large fragments too weakly. A star marks what is adsorbed. Each fragment is alone in its cell on a clean face, where a film that grows is crowded and rough. Energies are electronic, with no zero-point energy unless they say so. The slab is Sc32Si32, with its lowest 32 atoms held, in a cell of 1.16 nm² by 25 Å, with a dipole correction. Its k-mesh is 2×2 shifted for structures and 3×3 for energies, which are extrapolated from a Gaussian smearing of 0.2 eV. Each energy had a search for lower electronic states. rev-vdW-DF2's also tested for a magnet, and the other methods have spin only where it found one. Wavenumbers are with the slab held still, so by the reduced mass the stretch of a bond to one of its atoms is too low, by up to about half where that atom is much the lighter. Reactants and products are each at their lowest found, and apart, from runs that aren't among those timed here. Atoms count as bonded within 1.22 times the sum of their covalent radii plus 0.1 Å, and hollows of different stacking aren't told apart.", "search": "The learned potential PET-MAD began 32 scans, and refined the lowest. Another learned potential climbed from 32 copies of the lowest tops. DFT tried 1 of the lowest paths, and a lower one may exist. Moves between sites and conformers are taken to be faster than the step. One calculator jumped between all these structures, which is the likely cause of any warning on its trajectory's energy.", "known_errors": ["Against 15 barriers of small molecules on Ru, Rh, Ir and NiAl, derived from measurements (three are those of functionals that match molecular beams, one of them RPBE), the mean absolute error was 0.41 eV (46% of the mean size) in rev-vdW-DF2, 0.50 (55%) in r²SCAN+rVV10, 0.35 (39%) in optB88-vdW and 0.16 (18%) in RPBE. On average rev-vdW-DF2 put the 7 from the gas 0.56 eV (77%) too low, the 5 splittings on the surface 0.29 eV (31%) too low and the 3 recombinations 0.28 eV (22%) too high. In rev-vdW-DF2, 29 differences between them of over 0.2 eV (0.87 on average) were 58% off, and 86% had the right sign. So rev-vdW-DF2 missed our pass mark (0.2 eV and 25%, with differences under 50% off and 85% right in sign). RPBE met it. Trends between faces are barely tested. No measured case had a halogen, a precursor or a large ligand, or was on Mo or a silicide.", "In all 26 whole reactions that were checked against tabulated enthalpies (of metal halides, carbonyls and RuO₄), all four methods put the way from the gaseous precursor to the film too far uphill, by a mean 1.6 to 1.9 eV a molecule (47% to 57% of the mean size). Their spread doesn't show this error, and how it's shared among the steps is unknown.", "A random 162 steps were searched again on PET-MAD alone, about three times as hard and from another seed. In rev-vdW-DF2 its top was over 0.1 eV lower (about 14% of a typical barrier) in 24, and that much higher in 11. Only 10 of the lower ones were converged saddles that lead to the products, and those were at most 0.5 eV lower.", "As a test of the program alone, VASP made r²SCAN+rVV10 single points on the same structures for 1099 steps of smaller fragments without spin. Its barriers differed from our DFT code's by a mean 0.004 eV (0.6% of their mean size), and by at most 0.03."], "outcome": "The top is a saddle that was converged on DFT's forces, with a negative curvature along its mode. DFT relaxations from its two sides gave the structures before and after it. Those could stop at 0.05 eV/Å, so either may be a shelf and no true minimum. It's the highest point of a path of several stages, not all of which DFT followed.", "top_above_the_reactants_eV": {"rev-vdW-DF2": 3.32, "r²SCAN+rVV10": 3.53, "optB88-vdW": 3.34, "RPBE": 3.69, "range": "0.37 eV, 11% of their mean size (0.21 eV without RPBE)"}, "reaction_energy_eV": {"rev-vdW-DF2": 2.99, "r²SCAN+rVV10": 3.24, "optB88-vdW": 3.03, "RPBE": 3.29, "range": "0.30 eV, 10% of their mean size (0.25 eV without RPBE)", "signs": "agree"}, "rates": {"about": "By transition-state theory, at kT/h over the highest in free energy of the top and the two sides, with no tunnelling, diffusion or count of equivalent paths. Where two fragments meet, a constant is per site, and is to be multiplied by both coverages. The adsorbate's atoms vibrate harmonically on a rigid slab, with imaginary modes and those under 50 cm⁻¹ raised to that, which understates the entropy of what is loosely bound.", "°C": [200, 300, 400], "forward": {"rev-vdW-DF2_zero_point_change_to_the_top_eV": 0.06, "rev-vdW-DF2_prefactor_over_the_top_at_300_°C_per_s": "6.8e+12", "log10_rate_constant_per_s": {"rev-vdW-DF2": [-23.2, -16.9, -12.5], "r²SCAN+rVV10": [-25.4, -18.7, -14.0], "optB88-vdW": [-23.4, -17.1, -12.6], "RPBE": [-27.1, -20.1, -15.2], "range": [3.9, 3.2, 2.7], "range_without_RPBE": [2.2, 1.8, 1.5]}}, "backward": {"rev-vdW-DF2_zero_point_change_to_the_top_eV": -0.03, "rev-vdW-DF2_prefactor_over_the_top_at_300_°C_per_s": "4.4e+12", "log10_rate_constant_per_s": {"rev-vdW-DF2": [9.4, 10.0, 10.4], "r²SCAN+rVV10": [9.9, 10.4, 10.7], "optB88-vdW": [9.7, 10.2, 10.6], "RPBE": [8.7, 9.4, 9.9], "range": [1.2, 1.0, 0.8], "range_without_RPBE": [0.5, 0.4, 0.3]}}}, "in_rev-vdW-DF2": {"apart": {"Sc(acac)*": "Sc to 4 Sc and 1 Si; O to 1 Sc (×2)", "H*": "H to 2 Sc", "Sc*": "Sc to 4 Sc and 1 Si", "Hacac*": "C to 1 Sc (×3); H to 1 Sc; O to 1 Sc (×2)"}, "along_the_path": {"before": {"eV_against_the_top_on_the_structures_mesh": -0.89, "parting_Sc1–O7_Å": 2.03, "forming_O15–H16_Å": 0.98, "bonded": "Sc to 3 Sc and 1 Si; O to 1 Sc (×2); C to 1 Sc"}, "top": {"eV_against_the_top_on_the_structures_mesh": 0.0, "parting_Sc1–O7_Å": 2.96, "forming_O15–H16_Å": 1.02, "bonded": "Sc to 4 Sc and 1 Si; C to 1 Sc (×3); O to 1 Sc (×2)"}, "after": {"eV_against_the_top_on_the_structures_mesh": -0.02, "parting_Sc1–O7_Å": 3.47, "forming_O15–H16_Å": 1.01, "bonded": "Sc to 4 Sc and 1 Si; C to 1 Sc (×3); H to 1 Sc; O to 1 Sc (×2)"}}, "at_the_top": {"bonds_to_the_slab_Å": {"Sc1–Si(s)": [2.56], "Sc1–Sc(s)": [3.2, 3.3, 3.3, 3.44], "C2–Sc(s)": [2.8], "C6–Sc(s)": [2.73], "O7–Sc(s)": [2.12], "C10–Sc(s)": [2.43], "O15–Sc(s)": [2.19]}, "own_bonds_Å": {"C2–C6": 1.5, "C6–O7": 1.38, "C6–C8": 1.39, "C8–C10": 1.46, "C10–C11": 1.52, "C10–O15": 1.51}, "bader_charge_e": -1.05, "bader_charges_e": {"Sc1": 0.48, "C2": -0.04, "C6": 0.4, "O7": -1.23, "C8": -0.12, "C10": 0.05, "C11": 0.02, "O15": -1.16}, "work_function_eV": {"clean": 2.93, "with_it": 3.09}, "d_band_centre_of_the_bonded_atoms_when_clean_eV": 1.38, "moment_of_the_cell_μB": 0.06, "largest_move_of_a_slab_atom_Å": 0.25, "wavenumbers_cm-1": "59i 55 77 87 103 117 145 190 201 207 222 227 262 319 353 372 429 446 534 634 690 738 774 842 912 981 990 1012 1035 1129 1170 1275 1349 1358 1372 1410 1436 1462 1509 1535 2633 2768 2870 2936 2944 2982 3012 3046", "structure_Å": "Sc1 0.00 0.00 2.08; C2 -4.95 -1.87 2.82; H3 -5.45 -2.73 3.30; H4 -5.63 -1.48 2.00; H5 -4.93 -1.03 3.53; C6 -3.56 -2.22 2.38; O7 -2.73 -1.15 2.08; C8 -3.10 -3.52 2.44; H9 -3.81 -4.27 2.82; C10 -1.76 -4.04 2.15; C11 -1.25 -5.07 3.14; H12 -1.19 -4.68 4.17; H13 -1.92 -5.95 3.16; H14 -0.25 -5.43 2.84; O15 -0.78 -2.89 2.13; H16 -1.43 -2.11 2.10; Si(s) -0.02 -0.16 -0.48; Sc(s) 0.15 -2.85 0.15; Sc(s) -0.21 2.50 0.10; Sc(s) -2.70 -0.18 0.19; Sc(s) 2.63 -0.11 0.09; Sc(s) -5.06 -2.79 0.17; Sc(s) -2.22 -5.34 0.16"}}, "run_times": ["a search for a fragment's poses with the learned potential PET-MAD (79 atoms): 569 s on 16 vCPUs (Intel Xeon).", "a search for a step's saddles with the learned potential PET-MAD (80 atoms): 1,847 s on 16 vCPUs (AMD EPYC).", "rev-vdW-DF2 search for a saddle and its ends in our DFT code, with the learned potential PET-MAD choosing the steps (80 atoms): 6,200 s on 16 vCPUs (Intel Xeon).", "rev-vdW-DF2 relaxation of a slab in our DFT code (64 atoms): 66 s on 16 vCPUs (Intel Xeon).", "rev-vdW-DF2 single point on a slab in our DFT code, with a search for lower electronic states, 3 runs (64 to 80 atoms): 26 to 707 s each on 16 vCPUs (AMD EPYC, Intel Xeon).", "r²SCAN+rVV10 single point on a slab in our DFT code, with a search for lower electronic states, 2 runs (64 to 80 atoms): 99 to 1,186 s each on 16 vCPUs (AMD EPYC, Intel Xeon).", "optB88-vdW single point on a slab in our DFT code, with a search for lower electronic states, 2 runs (64 to 80 atoms): 34 to 816 s each on 16 vCPUs (AMD EPYC, Intel Xeon).", "RPBE single point on a slab in our DFT code, with a search for lower electronic states, 2 runs (64 to 80 atoms): 48 to 333 s each on 16 vCPUs (AMD EPYC, Intel Xeon).", "searches for saddles and their ends with a learned potential, and not DFT (80 atoms): 27 s on one shared H100.", "rev-vdW-DF2 force constants of an adsorbate by finite differences in our DFT code, 3 runs (80 atoms): 1,037 to 1,049 s each on 16 vCPUs (AMD EPYC)."]}